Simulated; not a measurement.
{"material": "amorphous SiO₂/largely crystalline HfO₂ with an oxide layer of 75% Rb and 25% Ti", "family": "dipole layers between amorphous silica and largely crystalline hafnia", "design": {"dopant": "Ti", "codopant": "Rb", "share": 75}, "added_cations_1e14_per_cm2": {"Rb": 5.44, "Ti": 1.81}, "method": "Learned potentials made this structure. NEP89 quenched the two films, and PET-MAD relaxed them, and then, with every mass set to 25 u, melted the middle of the stack at 5000 K, held it at 3200 K for 4.5 ps, cooled it to 1400 K in 9 ps and then to 100 K, and relaxed it. r²SCAN at 500 eV (PAW, Γ point, dipole correction) then relaxed it for up to 12 steps, towards 0.12 eV/Å. Atoms tagged 0 stayed where the potentials put them, and those tagged 2 moved as one body. The undoped stacks' and crystalline oxides' values were calculated beforehand in the DFT code, with the same PAW files. A threshold shift is the vacuum step of a blank, which is the same stack with a layer of HfO₂, less this stack's.", "check_against_measurements": "This method missed its check: for six elements, differences between mean shifts were 0.32 V off, where 0.25 was allowed and predicting no change gives 0.44. That supports a large change's direction, and not its size. The other quantities are unchecked. No measured shift was compared for Rb. Measured with Ti alone, in other stacks: about +0.25 V for 1 nm of its oxide (Maeng et al., Applied Physics Letters 96, 082905, 2010).", "limits": "There is no silicon channel, gate metal or fixed charge, and the layer was put at the interface by hand. The potentials have no explicit long-range electrostatics. PET-MAD's energies favour large dipoles more than r²SCAN's do, so it probably exaggerates differences between layers. The slab's free faces can set its gap. The melt's height is fixed by an assumed volume for each oxide, which the added thickness mostly repeats.", "note": "This is one small glass. Its step scatters from glass to glass by 0.6 to 1.2 V, depending on the layer, so only the mean of many is a prediction. A state's shares are as the DFT code divides it among the atoms, and another division would give other shares.", "zero_of_the_shifts": "The blank only adds HfO₂ to HfO₂, which should shift nothing, yet its vacuum step lies 0.26 ± 0.05 V from that of the stack with no layer, for an unknown cause. So the zero of these shifts is unsure by about that much, and those from the blank were mostly more negative than the measured ones.", "threshold_shift_of_all_cells_V": {"mean": -1.564, "standard_error": 0.106, "cells": 126, "mean_from_the_stack_with_no_layer": -1.302}, "r2SCAN": {"vacuum_step_hafnia_less_silica_eV": 1.459, "slab_gap_eV": 2.843, "highest_filled_state_shares": {"O": 0.95, "Si": 0.0, "Hf": 0.05, "Rb": 0.0, "Ti": 0.0}, "lowest_empty_state_shares": {"O": 0.69, "Si": 0.27, "Hf": 0.0, "Rb": 0.02, "Ti": 0.02}, "threshold_shift_V": -3.139, "largest_force_left_eV_per_angstrom": 0.085, "dopants": {"Rb": {"effective_coordination_number": 6.68, "oxygen_bond_angstrom": 2.973, "share_of_its_oxygens_on_Si": 0.59, "share_of_its_oxygens_on_Hf": 0.46}, "Ti": {"effective_coordination_number": 4.44, "oxygen_bond_angstrom": 1.887, "share_of_its_oxygens_on_Si": 0.33, "share_of_its_oxygens_on_Hf": 0.56}}, "Si_O_Si_bridges": 44, "oxygens_on_one_Si": 8, "O_O_bonds": 0}, "structure_from_the_learned_potentials": {"cell_angstrom": [10.5, 10.5, 30.0], "elements": "O O Si O O Si O Si Si O O O Si O O O O O O O O O O Si O O O O O Si Si O Si Si O O O O Si O O O O Si Si O Si Si Si O O Si Si O Si O O O Si O O O Si O Si O O Si O O O Si O O Hf O O O Hf O Hf O O O O O O Hf O O Hf O O O O O Hf O Hf O Hf O Hf O Hf Hf O Hf Hf Hf O Hf O O Hf O O Hf O Hf O Hf O O O O O O O O Hf Hf O Hf O O O O Hf O Hf O O O O O O Rb Rb Ti Ti O O Rb Rb O Rb Rb O", "tags": "101110010000011110111100011001100101111000100010100000101101001000011010121221211211122112111121122211222212222121212122112212211112111222211212111111111111111", "positions_angstrom": [[6.866, 7.326, 11.769], [4.267, 9.809, 9.075], [2.856, 0.517, 12.536], [2.97, 4.255, 13.993], [0.338, 3.075, 13.816], [1.011, 0.326, 7.028], [6.202, 9.382, 7.154], [7.794, 0.381, 12.481], [4.406, 6.244, 7.496], [1.91, 1.123, 5.926], [3.037, 5.492, 7.887], [6.726, 3.792, 5.467], [10.164, 8.204, 6.915], [0.969, 6.284, 10.302], [9.199, 1.138, 12.954], [1.915, 7.354, 12.604], [8.909, 3.402, 11.769], [7.624, 4.59, 7.885], [2.419, 8.375, 10.173], [6.907, 0.085, 13.742], [2.465, 2.104, 12.665], [2.735, 0.345, 10.876], [8.337, 10.475, 8.145], [10.288, 6.881, 9.456], [7.386, 8.302, 9.194], [1.948, 3.915, 9.631], [8.16, 9.601, 11.491], [5.408, 3.419, 7.748], [9.9, 5.67, 8.45], [2.977, 7.458, 11.405], [5.585, 7.369, 12.815], [10.489, 1.35, 7.733], [3.357, 1.663, 6.453], [1.954, 5.107, 10.714], [8.288, 2.269, 6.813], [1.335, 4.417, 12.01], [3.33, 5.917, 10.907], [4.838, 4.923, 15.729], [7.845, 8.169, 10.764], [9.252, 4.658, 5.963], [2.946, 2.609, 7.734], [0.332, 9.541, 6.302], [4.347, 0.387, 13.11], [2.288, 4.052, 8.062], [7.985, 3.82, 6.495], [8.599, 2.178, 9.449], [7.791, 2.766, 10.746], [4.647, 9.438, 7.534], [2.765, 9.843, 9.609], [0.233, 6.815, 6.28], [1.908, 10.267, 8.252], [6.268, 4.406, 8.738], [8.918, 1.454, 8.051], [4.84, 5.424, 6.131], [1.806, 3.452, 13.22], [10.433, 8.205, 8.529], [5.857, 8.21, 14.152], [6.651, 3.808, 10.198], [7.622, 9.087, 7.808], [9.199, 7.256, 10.63], [4.16, 0.255, 6.681], [5.475, 5.844, 8.705], [9.264, 2.759, 13.33], [4.175, 7.852, 7.287], [10.364, 5.351, 6.918], [8.543, 8.26, 6.755], [1.026, 4.237, 7.061], [4.041, 5.438, 14.421], [4.37, 8.073, 11.961], [4.233, 2.712, 5.537], [7.077, 1.53, 11.506], [5.255, 3.833, 6.152], [5.809, 9.572, 18.717], [6.618, 0.794, 24.473], [6.577, 2.609, 20.327], [6.621, 4.293, 24.483], [1.366, 0.792, 24.474], [7.744, 7.439, 20.188], [2.662, 9.534, 24.104], [9.397, 6.581, 17.809], [9.306, 6.14, 19.796], [9.388, 2.541, 22.714], [2.916, 7.728, 17.576], [5.719, 2.171, 18.562], [0.556, 8.906, 18.322], [9.059, 7.793, 24.526], [6.666, 6.04, 22.521], [0.795, 7.12, 17.387], [5.453, 4.3, 20.888], [6.663, 9.543, 22.516], [6.174, 6.114, 20.177], [0.872, 5.951, 19.139], [0.607, 7.908, 15.493], [5.357, 7.979, 20.845], [6.667, 2.55, 22.519], [1.924, 3.512, 20.031], [10.433, 2.65, 20.111], [1.414, 6.038, 22.521], [2.665, 2.537, 24.107], [6.618, 7.794, 24.474], [6.86, 9.464, 20.378], [0.275, 0.808, 20.835], [7.914, 9.54, 24.1], [4.134, 9.536, 22.714], [0.0, 0.791, 23.0], [7.915, 2.539, 24.104], [5.328, 6.839, 18.409], [7.915, 6.04, 24.106], [2.663, 6.035, 24.109], [10.5, 7.79, 23.0], [3.808, 7.787, 24.531], [2.131, 8.34, 14.352], [3.813, 4.286, 24.533], [7.658, 4.956, 19.537], [5.249, 7.788, 23.003], [10.334, 7.667, 20.898], [4.137, 6.038, 22.72], [10.455, 9.465, 20.084], [1.366, 7.787, 24.476], [0.003, 4.291, 23.004], [3.271, 2.236, 17.236], [4.03, 8.535, 19.126], [9.059, 0.788, 24.525], [9.386, 9.542, 22.708], [8.456, 2.396, 19.885], [3.807, 0.782, 24.527], [1.417, 2.547, 22.52], [3.289, 6.744, 14.963], [3.495, 5.02, 18.865], [2.887, 7.419, 20.346], [3.888, 6.031, 17.192], [5.254, 4.29, 23.008], [1.918, 5.28, 16.822], [2.106, 3.624, 18.043], [1.782, 10.076, 13.253], [4.139, 2.54, 22.72], [1.413, 9.538, 22.517], [9.062, 4.288, 24.527], [5.248, 0.788, 23.001], [10.203, 4.517, 20.901], [2.177, 5.612, 20.508], [1.37, 4.29, 24.482], [5.908, 0.778, 20.902], [9.387, 6.04, 22.717], [8.639, 9.89, 19.619], [0.297, 2.729, 18.141], [3.552, 9.413, 15.188], [0.49, 1.699, 10.617], [1.196, 0.422, 16.574], [5.161, 9.989, 14.572], [4.591, 1.005, 17.756], [3.4, 10.39, 18.638], [8.292, 3.388, 14.365], [7.685, 8.648, 16.93], [8.117, 3.607, 17.11], [5.088, 5.837, 13.209], [9.63, 6.136, 13.381], [5.682, 2.744, 14.085], [5.421, 0.47, 16.108]]}, "structure_after_r2SCAN": {"cell_angstrom": [10.5, 10.5, 30.0], "elements": "O O Si O O Si O Si Si O O O Si O O O O O O O O O O Si O O O O O Si Si O Si Si O O O O Si O O O O Si Si O Si Si Si O O Si Si O Si O O O Si O O O Si O Si O O Si O O O Si O O Hf O O O Hf O Hf O O O O O O Hf O O Hf O O O O O Hf O Hf O Hf O Hf O Hf Hf O Hf Hf Hf O Hf O O Hf O O Hf O Hf O Hf O O O O O O O O Hf Hf O Hf O O O O Hf O Hf O O O O O O Rb Rb Ti Ti O O Rb Rb O Rb Rb O", "tags": "101110010000011110111100011001100101111000100010100000101101001000011010121221211211122112111121122211222212222121212122112212211112111222211212111111111111111", "positions_angstrom": [[6.863, 7.327, 11.741], [4.267, 9.809, 9.075], [2.848, 0.525, 12.511], [3.007, 4.209, 13.936], [0.337, 3.05, 13.793], [1.011, 0.326, 7.028], [6.202, 9.382, 7.154], [7.782, 0.377, 12.466], [4.406, 6.244, 7.496], [1.91, 1.123, 5.926], [3.037, 5.492, 7.887], [6.726, 3.792, 5.467], [10.164, 8.204, 6.915], [0.987, 6.271, 10.248], [9.184, 1.137, 12.937], [1.879, 7.37, 12.51], [8.914, 3.395, 11.749], [7.624, 4.59, 7.885], [2.438, 8.346, 10.104], [6.905, 0.044, 13.717], [2.427, 2.106, 12.584], [2.729, 0.338, 10.848], [8.337, 10.475, 8.145], [10.288, 6.881, 9.456], [7.386, 8.302, 9.194], [1.951, 3.899, 9.626], [8.172, 9.614, 11.454], [5.408, 3.419, 7.748], [9.9, 5.67, 8.45], [2.981, 7.444, 11.36], [5.572, 7.357, 12.781], [10.489, 1.35, 7.733], [3.357, 1.663, 6.453], [1.946, 5.096, 10.714], [8.288, 2.269, 6.813], [1.312, 4.425, 12.005], [3.33, 5.897, 10.876], [4.816, 4.988, 15.682], [7.853, 8.17, 10.766], [9.252, 4.658, 5.963], [2.946, 2.609, 7.734], [0.332, 9.541, 6.302], [4.338, 0.418, 13.074], [2.288, 4.052, 8.062], [7.985, 3.82, 6.495], [8.599, 2.178, 9.449], [7.785, 2.763, 10.751], [4.647, 9.438, 7.534], [2.766, 9.832, 9.604], [0.233, 6.815, 6.28], [1.908, 10.267, 8.252], [6.268, 4.406, 8.738], [8.918, 1.454, 8.051], [4.84, 5.424, 6.131], [1.802, 3.443, 13.197], [10.433, 8.205, 8.529], [5.841, 8.176, 14.122], [6.653, 3.808, 10.188], [7.622, 9.087, 7.808], [9.205, 7.254, 10.624], [4.16, 0.255, 6.681], [5.475, 5.844, 8.705], [9.261, 2.754, 13.316], [4.175, 7.852, 7.287], [10.364, 5.351, 6.918], [8.543, 8.26, 6.755], [1.026, 4.237, 7.061], [4.039, 5.436, 14.352], [4.374, 8.066, 11.903], [4.233, 2.712, 5.537], [7.066, 1.522, 11.484], [5.255, 3.833, 6.152], [5.608, 9.742, 18.561], [6.378, 0.904, 24.319], [6.445, 2.744, 20.204], [6.381, 4.403, 24.329], [1.127, 0.902, 24.32], [7.554, 7.535, 20.041], [2.423, 9.644, 23.951], [9.231, 6.612, 17.641], [9.118, 6.229, 19.656], [9.148, 2.652, 22.56], [2.745, 7.796, 17.406], [5.65, 2.245, 18.412], [0.354, 8.965, 18.177], [8.82, 7.904, 24.372], [6.426, 6.15, 22.367], [0.641, 7.164, 17.297], [5.25, 4.4, 20.736], [6.423, 9.654, 22.362], [5.994, 6.211, 20.066], [0.705, 6.05, 19.019], [0.493, 7.904, 15.347], [5.158, 8.106, 20.682], [6.427, 2.66, 22.365], [1.785, 3.614, 19.929], [10.314, 2.744, 20.003], [1.175, 6.148, 22.367], [2.425, 2.648, 23.953], [6.379, 7.905, 24.321], [6.66, 9.587, 20.25], [0.066, 0.892, 20.688], [7.674, 9.65, 23.946], [3.895, 9.646, 22.56], [-0.239, 0.902, 22.846], [7.676, 2.65, 23.95], [5.151, 6.958, 18.283], [7.675, 6.15, 23.952], [2.424, 6.145, 23.955], [10.26, 7.9, 22.846], [3.568, 7.898, 24.378], [2.054, 8.321, 14.276], [3.573, 4.396, 24.379], [7.461, 5.035, 19.416], [5.009, 7.898, 22.85], [10.127, 7.762, 20.742], [3.898, 6.148, 22.567], [10.263, 9.554, 19.949], [1.127, 7.897, 24.322], [-0.236, 4.401, 22.85], [3.22, 2.262, 17.162], [3.841, 8.608, 18.993], [8.82, 0.898, 24.371], [9.146, 9.652, 22.554], [8.328, 2.51, 19.761], [3.568, 0.892, 24.373], [1.178, 2.658, 22.366], [3.222, 6.728, 14.814], [3.348, 5.11, 18.756], [2.685, 7.513, 20.19], [3.744, 6.102, 17.092], [5.014, 4.4, 22.854], [1.796, 5.298, 16.703], [2.033, 3.649, 17.95], [1.753, 10.084, 13.189], [3.9, 2.65, 22.566], [1.173, 9.649, 22.364], [8.823, 4.399, 24.373], [5.009, 0.898, 22.848], [10.023, 4.63, 20.746], [1.998, 5.701, 20.406], [1.13, 4.4, 24.328], [5.737, 0.901, 20.735], [9.148, 6.151, 22.563], [8.445, 9.973, 19.476], [0.219, 2.757, 18.033], [3.51, 9.376, 15.085], [0.455, 1.64, 10.654], [1.174, 0.452, 16.487], [5.114, 9.968, 14.544], [4.538, 0.989, 17.734], [3.2, 10.46, 18.545], [8.285, 3.407, 14.329], [7.586, 8.741, 16.9], [8.07, 3.604, 17.083], [5.093, 5.817, 13.136], [9.418, 6.13, 13.62], [5.67, 2.699, 14.307], [5.351, 0.466, 16.035]]}, "run_times": ["melt and quench of 2 cells with the learned potential PET-MAD, 64 runs (159 atoms): 2,963 to 5,869 s each on 4 vCPUs (AMD EPYC, Intel Xeon).", "r²SCAN relaxation, 126 runs (159 atoms): 98 to 1,283 s each on 16 vCPUs (AMD EPYC, Intel Xeon).", "HSE06 single point, 4 runs (159 atoms): 597 to 708 s each on 16 vCPUs (AMD EPYC)."]}